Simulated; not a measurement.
{"formula": "SnN2S2", "space_group": "C2/m", "property": "spin–orbit splittings at the band edges", "method": {"name": "r²SCAN with spin–orbit coupling", "program": "dft", "known_error": "In our tests on 11 semiconductors with no atom heavier than tellurium, r²SCAN's split-off energies were typically 5% under the measured ones (in Carrier and Wei, arXiv:cond-mat/0403409), while its gaps are usually too narrow, and its spin splittings have had only one test against measurement (Sakano et al., arXiv:1205.3005)."}, "notes": ["The bands, and so the gap, were made self-consistent with spin–orbit coupling, with no atom moved.", "The crystal has an inversion, which with time reversal keeps every level twofold, so no band's spins are split.", "Coordinates of k are in the reciprocal axes of the conventional cell.", "The remaining notes are on the crystal's structure and ground state.", "The gap in r²SCAN+rVV10 is typically 20 to 30% too narrow, by our tests."], "structure": {"cell": {"a": 6.34, "b": 3.655, "c": 9.993, "beta": 107.83}, "sites": [["Sn", "2a", 0, 0, 0], ["N", "4i", 0.0787, 0, 0.5425], ["S", "4i", 0.4075, 0, 0.1539]], "relaxed_in": "r²SCAN+rVV10", "starting_structure": "a calculated one from the Alexandria database"}, "values": {"r²SCAN_gap_without_the_coupling_eV": 1.98, "r²SCAN_gap_with_the_coupling_eV": 1.98, "valence_top_at": "near k = (0.28, 0, −0.25)", "conduction_bottom_at": "zone-boundary point k = (0.5, 0.5, 0)", "valence_spin_splitting_meV": 0, "valence_spin_splitting_coefficient_α_eV_Å": 0, "conduction_spin_splitting_meV": 0, "conduction_spin_splitting_coefficient_α_eV_Å": 0}, "ground_state": {"method": "r²SCAN+rVV10", "program": "dft", "energy_above_hull_meV_per_atom": 11, "magnetic_order": "none"}, "notes_on_the_results": {"notes": ["Without the coupling, neither edge is a threefold level that lies clear of the other bands, so no split-off energy is given.", "The remaining notes are on the crystal's structure and ground state.", "The crystal's relaxation began in space group P-1 with 5 atoms in the primitive cell, and ended within 0.03 Å of the higher symmetry of space group C2/m."]}, "run_times": {"this_property": ["r²SCAN single point, 2 runs (5 atoms): 10 s (112 k-points) and 13 s (360 k-points) on 4 vCPUs (AMD EPYC).", "r²SCAN single point with band energies, 3 runs (5 atoms, 112 k-points): from 9 s (bands at 98 k-points) to 25 s (bands at 297 k-points) on 4 vCPUs (AMD EPYC), summing to 46 s.", "r²SCAN+SOC single point with band energies (5 atoms, 112 k-points, with a search for the band edges over many further k-points): 8 s on 16 vCPUs (AMD EPYC).", "Together these used 6.7 vCPU-minutes."]}}